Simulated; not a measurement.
{"formula": "Ta3W", "space_group": "Fm-3m", "property": "core-level shift in X-ray photoemission", "of": {"line": "Ta 4f", "reference": "tantalum, in space group 229"}, "method": {"name": "r²SCAN without spin–orbit coupling, with a core electron lifted to the Fermi level on one atom in a supercell of 32 atoms, and the valence electrons relaxed (ΔSCF). Our own script subtracts the reference crystal's result", "program": "VASP 6.6.1", "known_error": "In our tests on 43 lines of metals it missed the measured shifts by 0.3 eV on average, and Pd's and Pt's in intermetallics were about 0.6 too high."}, "notes": ["The sites of Ta are numbered as the structure lists them, and a value without a site is the mean over its atoms.", "A positive shift is a higher binding energy than the reference's. The initial-state part is from the level's depth in the ground state, and the screening part is positive where the hole is screened less well than in the reference. Satellites, vibrations and surfaces are left out.", "The level's depth is from the crystal's own cell, and the screening part from two runs of the supercell with the same settings, with the hole and without. There the hole's atom is a species of its own, and the others may have softer PAW files.", "The reference was calculated at its measured structure."], "caution": "The crystal's structure or ground state is in some doubt; see the notes after the results.", "structure": {"cell": {"a": 6.526}, "sites": [["Ta", "4a", 0, 0, 0], ["Ta", "8c", 0.25, 0.25, 0.25], ["W", "4b", 0.5, 0.5, 0.5]], "relaxed_in": "r²SCAN", "starting_structure": "an ordered model of a disordered alloy, made by putting other elements into a structure from the Materials Project or the Crystallography Open Database and relaxing it with the learned potential PET-OMat"}, "values": {"binding_energy_from_the_fermi_level_eV": 21.64, "binding_energy_shift_eV": 0.04, "initial_state_part_eV": -0.04, "screening_part_eV": 0.08, "binding_energy_from_the_fermi_level_by_site_eV": {"Ta1": 21.54, "Ta2": 21.68}, "binding_energy_shift_by_site_eV": {"Ta1": -0.06, "Ta2": 0.08}, "initial_state_part_by_site_eV": {"Ta1": -0.06, "Ta2": -0.03}, "screening_part_by_site_eV": {"Ta1": 0.01, "Ta2": 0.11}, "counted_from": "the Fermi level", "reference_counted_from": "the Fermi level"}, "ground_state": {"method": "r²SCAN", "program": "our DFT code", "energy_above_hull_meV_per_atom": 24, "magnetic_order": "none"}, "notes_on_the_results": {"notes": ["The remaining notes are on the crystal's structure and ground state.", "The crystal lies 24 meV per atom above another structure of this formula, one from Alexandria in space group Immm."]}, "run_times": {"this_property": ["VASP, r²SCAN ground state with its core levels, 2 runs: 19 s (1 atom, 23×23×23 k-mesh) and 55 s (4 atoms, 15×15×15 k-mesh) on 16 vCPUs (AMD EPYC).", "VASP, r²SCAN ΔSCF core-level binding energy from a ground state and a core-hole run, 3 runs (4×4×4 k-mesh): from 5.0 min (27 atoms) to 8.4 min (32 atoms) on 16 vCPUs, summing to 20 min.", "Together these used 5.6 vCPU-hours.", "Its runs, timed or not, include those on its reference."]}}